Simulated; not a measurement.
{"formula": "Rh(Se2O5)(SeO4)", "space_group": "Cc", "property": "electric field gradients and quadrupole couplings", "method": {"name": "r²SCAN", "program": "dft", "known_error": "In our tests on 74 crystals, none a known magnet or with a U, 83 quadrupole couplings lay typically 10% from the measured ones, but small ones can be far off, and in four salts with nearly degenerate d orbitals Fe's Mössbauer splittings were mostly 1.6 to 3 times too large."}, "notes": ["The gradients are for atoms at rest. Vzz is the tensor's principal value of largest size. A coupling is the size of eQVzz/h, for the isotope's tabulated quadrupole moment Q (Stone, IAEA, INDC(NDS)-0833, 2021). A site's number counts its element's sites in the structure's order.", "The gradients are those of the magnetic state, whose order, uneven filling of the orbitals or slight distortion can give a site a gradient or an asymmetry that the structure's symmetry forbids. Where it makes a site's atoms differ, the largest is given. An NQR line leaves out the hyperfine field of that order, which would split it.", "The remaining notes are on the crystal's structure and ground state.", "r²SCAN can choose the wrong magnetic order, or give one to a crystal that really has none."], "caution": "The crystal's structure or ground state is in some doubt; see the notes after the results.", "values": {"sites": {"Rh": {"Vzz_1e21_V_per_m2": -15.1, "asymmetry": 0.39}, "Se1": {"Vzz_1e21_V_per_m2": -7.38, "asymmetry": 0.61}, "Se2": {"Vzz_1e21_V_per_m2": -31.9, "asymmetry": 0.48}, "Se3": {"Vzz_1e21_V_per_m2": -32.6, "asymmetry": 0.38}, "O1": {"Vzz_1e21_V_per_m2": 17.7, "asymmetry": 0.54, "Vzz_axis": "towards a neighbouring Se", "isotope": "17O", "quadrupole_coupling_size_MHz": 10.9, "highest_NQR_line_MHz": 3.12}, "O2": {"Vzz_1e21_V_per_m2": 15.3, "asymmetry": 0.33, "Vzz_axis": "towards a neighbouring Se", "isotope": "17O", "quadrupole_coupling_size_MHz": 9.44, "highest_NQR_line_MHz": 2.78}, "O3": {"Vzz_1e21_V_per_m2": 18.4, "asymmetry": 0.12, "Vzz_axis": "towards a neighbouring Se", "isotope": "17O", "quadrupole_coupling_size_MHz": 11.4, "highest_NQR_line_MHz": 3.4}, "O4": {"Vzz_1e21_V_per_m2": 15.0, "asymmetry": 0.44, "Vzz_axis": "towards a neighbouring Se", "isotope": "17O", "quadrupole_coupling_size_MHz": 9.28, "highest_NQR_line_MHz": 2.69}, "O5": {"Vzz_1e21_V_per_m2": 17.0, "asymmetry": 0.09, "Vzz_axis": "towards a neighbouring Se", "isotope": "17O", "quadrupole_coupling_size_MHz": 10.5, "highest_NQR_line_MHz": 3.15}, "O6": {"Vzz_1e21_V_per_m2": 14.5, "asymmetry": 0.61, "Vzz_axis": "at 14° to its shortest bond (to Se)", "isotope": "17O", "quadrupole_coupling_size_MHz": 8.94, "highest_NQR_line_MHz": 2.52}, "O7": {"Vzz_1e21_V_per_m2": 16.8, "asymmetry": 0.64, "Vzz_axis": "at 26° to its shortest bond (to Se)", "isotope": "17O", "quadrupole_coupling_size_MHz": 10.4, "highest_NQR_line_MHz": 2.92}, "O8": {"Vzz_1e21_V_per_m2": 13.3, "asymmetry": 0.62, "Vzz_axis": "at 16° to its shortest bond (to Se)", "isotope": "17O", "quadrupole_coupling_size_MHz": 8.26, "highest_NQR_line_MHz": 2.33}, "O9": {"Vzz_1e21_V_per_m2": 14.8, "asymmetry": 0.57, "Vzz_axis": "at 13° to its shortest bond (to Se)", "isotope": "17O", "quadrupole_coupling_size_MHz": 9.17, "highest_NQR_line_MHz": 2.6}}}, "structure": {"cell": {"a": 13.481, "b": 6.633, "c": 9.297, "beta": 119.03}, "sites": [["Rh", "4a", 0, 0.2031, 0], ["Se", "4a", 0.1043, 0.4531, 0.7882], ["Se", "4a", 0.2592, 0.0274, 0.2963], ["Se", "4a", 0.3675, 0.3802, 0.719], ["O", "4a", 0.018, 0.2806, 0.8017], ["O", "4a", 0.0233, 0.4781, 0.0833], ["O", "4a", 0.1427, 0.3647, 0.418], ["O", "4a", 0.1655, 0.1216, 0.1097], ["O", "4a", 0.2116, 0.3357, 0.7927], ["O", "4a", 0.3373, 0.2436, 0.3575], ["O", "4a", 0.3513, 0.1085, 0.732], ["O", "4a", 0.4554, 0.4245, 0.9252], ["O", "4a", 0.4824, 0.3728, 0.6883]], "relaxed_in": "r²SCAN", "starting_structure": "a calculated one from the Alexandria database"}, "ground_state": {"method": "r²SCAN", "program": "dft", "energy_above_hull_meV_per_atom": 82, "magnetic_order": "ferromagnetic"}, "notes_on_the_results": {"notes": ["By Löwdin's projections, O1's p orbital along the axis of Vzz holds 1.36 electrons, and the two across it 1.78 each on average; O3's p orbital along the axis of Vzz holds 1.34 electrons, and the two across it 1.77 each on average; O5's p orbital along the axis of Vzz holds 1.38 electrons, and the two across it 1.79 each on average. These counts move charge from anions to cations, so they compare only between sites with like neighbours, and to about 0.03 electron. In our tests such counts followed large changes of a gradient, but not always those of about 10%.", "The remaining notes are on the crystal's structure and ground state.", "Without a U, the gap in r²SCAN of a compound with moments on an open d shell can be several times too narrow.", "The ground state leaves out spin–orbit coupling, which is strong on Rh, and can change or remove the moments, and with them the order and any gap."]}, "run_times": {"this_property": ["r²SCAN single point with electric field gradients (26 atoms, 144 k-points, spin-polarised): 69 s on 16 vCPUs (AMD EPYC).", "r²SCAN single point (26 atoms, 144 k-points, spin-polarised): 83 s on 16 vCPUs (AMD EPYC).", "Together these used 41 vCPU-minutes."]}}